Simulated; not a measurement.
{"formula": "Sr8Bi4OF2", "space_group": "I4/mmm", "property": "infrared spectrum", "method": {"name": "r²SCAN+rVV10, from the harmonic vibrations at Γ and the Born charges, with the response to a field in r²SCAN", "program": "dft", "known_error": "In our tests of r²SCAN on 200 measured infrared and Raman lines of 41 crystals, half of the frequencies were within 1.6% and nine in ten within 7%, soft ones worst, but no intensity was compared with a measurement."}, "notes": ["By symmetry, the optical modes are 5A1g + B1g + 6Eg, seen in Raman spectra alone; 7A2u + 8Eu, seen in infrared spectra alone; and B2u, seen in neither.", "Only a few kinds of bond are examined in naming a mode's motion, so it may also stretch others.", "The lines are at their harmonic, transverse frequencies, and a negative one is imaginary. Stability away from Γ wasn't calculated. Intensities are areas, averaged over directions and for a mole of the formula as it's written. A relative one has the largest as 100, and is null where symmetry forbids the line. Brackets give the direction of the field that is absorbed. Only the main shares of the kinetic energy are given.", "The values leave out spin–orbit coupling.", "The remaining notes are on the crystal's structure and ground state.", "Without spin–orbit coupling, the gap in r²SCAN+rVV10 of a compound of Pb, Bi or Po can be far wider than the real one, as it is in PbTe and Bi₂Te₃.", "With spin–orbit coupling a gap in r²SCAN+rVV10 is usually too narrow, so it needn't be nearer the real one than the gap without."], "caution": "Some of these results are doubtful; see the notes after them.", "structure": {"cell": {"a": 4.954, "c": 36.17}, "sites": [["Sr", "4c", 0, 0.5, 0], ["Sr", "4d", 0, 0.5, 0.25], ["Sr", "4e", 0, 0, 0.0823], ["Sr", "4e", 0, 0, 0.34], ["Bi", "4e", 0, 0, 0.1778], ["Bi", "4e", 0, 0, 0.4328], ["O", "2a", 0, 0, 0], ["F", "4e", 0, 0, 0.2711]], "relaxed_in": "r²SCAN+rVV10", "starting_structure": "a calculated one, made by putting other elements into a structure from the Materials Project or the Crystallography Open Database and relaxing it with the learned potential PET-OMat"}, "values": {"infrared_active_lines": 15, "strongest_line_cm-1": null, "as_calculated_for_the_unstable_structure": {"strongest_line_cm-1": 303, "its_intensity_km_per_mol": 1537, "total_intensity_km_per_mol": 5321, "highest_polar_longitudinal_frequency_cm-1": 325, "lines": [{"frequency_cm-1": -36, "symmetry": "A2u (∥ c)", "relative_intensity": 24, "raman_active": false, "kinetic_energy": "Sr 56%, O 40%"}, {"frequency_cm-1": 28, "symmetry": "Eu (⊥ c)", "relative_intensity": 0, "raman_active": false, "kinetic_energy": "Bi 57%, Sr 39%"}, {"frequency_cm-1": 38, "symmetry": "Eg", "relative_intensity": null, "raman_active": true, "kinetic_energy": "Bi 70%, Sr 28%"}, {"frequency_cm-1": 55, "symmetry": "Eg", "relative_intensity": null, "raman_active": true, "kinetic_energy": "Bi 81%, Sr 19%"}, {"frequency_cm-1": 63, "symmetry": "B1g", "relative_intensity": null, "raman_active": true, "kinetic_energy": "Sr 100%"}, {"frequency_cm-1": 67, "symmetry": "A1g", "relative_intensity": null, "raman_active": true, "kinetic_energy": "Bi 73%, Sr 27%"}, {"frequency_cm-1": 67, "symmetry": "A2u (∥ c)", "relative_intensity": 4, "raman_active": false, "kinetic_energy": "Bi 64%, Sr 34%"}, {"frequency_cm-1": 76, "symmetry": "Eu (⊥ c)", "relative_intensity": 0, "raman_active": false, "kinetic_energy": "Sr 79%, Bi 17%"}, {"frequency_cm-1": 85, "symmetry": "Eg", "relative_intensity": null, "raman_active": true, "kinetic_energy": "Sr 71%, Bi 28%"}, {"frequency_cm-1": 85, "symmetry": "Eu (⊥ c)", "relative_intensity": 49, "raman_active": false, "kinetic_energy": "Sr 68%, Bi 32%"}, {"frequency_cm-1": 85, "symmetry": "A1g", "relative_intensity": null, "raman_active": true, "kinetic_energy": "Bi 96%"}, {"frequency_cm-1": 91, "symmetry": "Eu (⊥ c)", "relative_intensity": 10, "raman_active": false, "kinetic_energy": "Sr 69%, Bi 28%"}, {"frequency_cm-1": 93, "symmetry": "B2u", "relative_intensity": null, "raman_active": false, "kinetic_energy": "Sr 100%"}, {"frequency_cm-1": 96, "symmetry": "Eu (⊥ c)", "relative_intensity": 2, "raman_active": false, "kinetic_energy": "Sr 88%"}, {"frequency_cm-1": 99, "symmetry": "Eg", "relative_intensity": null, "raman_active": true, "kinetic_energy": "Sr 81%, Bi 19%"}, {"frequency_cm-1": 103, "symmetry": "A2u (∥ c)", "relative_intensity": 1, "raman_active": false, "kinetic_energy": "Sr 59%, Bi 34%"}, {"frequency_cm-1": 107, "symmetry": "A2u (∥ c)", "relative_intensity": 18, "raman_active": false, "kinetic_energy": "Sr 55%, Bi 41%"}, {"frequency_cm-1": 112, "symmetry": "A1g", "relative_intensity": null, "raman_active": true, "kinetic_energy": "Sr 85%"}, {"frequency_cm-1": 142, "symmetry": "A1g", "relative_intensity": null, "raman_active": true, "kinetic_energy": "Sr 80%, Bi 16%"}, {"frequency_cm-1": 149, "symmetry": "Eg", "relative_intensity": null, "raman_active": true, "kinetic_energy": "Sr 90%"}, {"frequency_cm-1": 159, "symmetry": "Eu (⊥ c)", "relative_intensity": 9, "raman_active": false, "kinetic_energy": "Sr 96%"}, {"frequency_cm-1": 162, "symmetry": "A2u (∥ c)", "relative_intensity": 0, "raman_active": false, "kinetic_energy": "Sr 96%"}, {"frequency_cm-1": 190, "symmetry": "Eg", "relative_intensity": null, "raman_active": true, "kinetic_energy": "F 89%", "motion": "stretches Sr–F"}, {"frequency_cm-1": 193, "symmetry": "Eu (⊥ c)", "relative_intensity": 61, "raman_active": false, "kinetic_energy": "F 91%", "motion": "stretches Sr–F"}, {"frequency_cm-1": 220, "symmetry": "A2u (∥ c)", "relative_intensity": 28, "raman_active": false, "kinetic_energy": "O 48%, Sr 46%"}, {"frequency_cm-1": 268, "symmetry": "A1g", "relative_intensity": null, "raman_active": true, "kinetic_energy": "F 95%", "motion": "stretches Sr–F"}, {"frequency_cm-1": 302, "symmetry": "A2u (∥ c)", "relative_intensity": 39, "raman_active": false, "kinetic_energy": "F 87%", "motion": "stretches Sr–F"}, {"frequency_cm-1": 303, "symmetry": "Eu (⊥ c)", "relative_intensity": 100, "raman_active": false, "kinetic_energy": "O 92%", "motion": "stretches Sr–O"}]}}, "ground_state": {"method": "r²SCAN+rVV10", "program": "dft", "energy_above_hull_meV_per_atom": 18, "magnetic_order": "none"}, "notes_on_the_results": {"notes": ["No line or strength counts as a value, since the structure is unstable.", "The Born charges, as means over directions and each element's atoms, are 2.37 for Sr, −2.86 for Bi, −3.13 for O and −2.19 for F. A line's dipole needn't follow from the mean Born charges, since their principal values run from 2.03 to 3.17 for Sr.", "An imaginary frequency means that in r²SCAN+rVV10 the crystal would distort along that vibration. Moving the atoms along the vibration at 36i cm⁻¹ would lower the space group to I4mm."]}, "run_times": {"this_property": ["r²SCAN+rVV10 finite-difference Γ-point phonons with their ground state (15 atoms, 49 k-points): 17 min on 4 vCPUs (AMD EPYC 7R43).", "r²SCAN+rVV10 finite-difference Γ-point phonons with their ground state (15 atoms, 200 k-points): 4.5 min on 16 vCPUs (AMD EPYC).", "r²SCAN DFPT permittivity and Born charges with their ground state (15 atoms, 49 k-points, 200-point k-mesh for the density and further k-points of its own for the field's response): 95 s on 16 vCPUs (AMD EPYC).", "Together these used 2.8 vCPU-hours."]}}